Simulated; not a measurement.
{"formula": "Zn6InGa8", "space_group": "R-3", "property": "relaxed structure and formation energy", "method": {"name": "r²SCAN", "program": "dft", "known_error": "On alloys and other crystals with few anions or none in our tests, it missed measured formation enthalpies by 0.05 eV per atom and volumes by 1.5% on average. Its competing phases and elements may have used any of our builds. Put on one zero, their energies agreed within 0.13 meV per atom in nine of ten, but about one magnetic run in fifty ended in another state."}, "notes": ["A learned potential took the relaxation's first steps, and DFT finished it. No distortion of lower symmetry was looked for, except any that an order of spins or orbitals brings, so the crystal may be unstable against one.", "The hull is built from a list of measured and predicted phases of these elements, in the same method. Most of those were relaxed by a learned potential and then loosely by DFT, which in a few left the potential's cell as it was.", "The states at the Fermi level are averaged over about 0.1 eV.", "A label such as Ga1 counts that element's sites, in the structure's order.", "The formation energy is relative to hcp Zn, tetragonal In and α-Ga.", "Our list of phases has no other structure of this formula, so none was compared."], "structure": {"cell": {"a": 8.061, "c": 14.119}, "sites": [["Zn", "18f", 0.0089, 0.1985, 0.6358], ["In", "3a", 0, 0, 0], ["Ga", "6c", 0, 0, 0.2072], ["Ga", "18f", 0.0087, 0.3339, 0.1333]], "relaxed_in": "r²SCAN", "before_relaxation": {"source": "a calculated one from the Alexandria database", "space_group": "R-3", "cell": {"a": 8.235, "c": 14.213}, "sites": [["Zn", "18f", 0.0051, 0.1982, 0.6322], ["In", "3a", 0, 0, 0], ["Ga", "6c", 0, 0, 0.2111], ["Ga", "18f", 0.0058, 0.3206, 0.1315]]}}, "values": {"formation_energy_eV_per_atom": 0.085, "energy_above_hull_meV_per_atom": 86, "cohesive_energy_eV_per_atom": 2.18, "band_gap_eV": 0.0, "states_at_fermi_level_per_eV_per_atom": 0.3, "unenhanced_sommerfeld_coefficient_mJ_per_K2_per_mol_of_atoms": 0.7, "density_g_per_cm3": 6.68, "volume_Å3_per_atom": 17.65, "magnetic_order": "none", "dimensions_of_bonding": 3, "is_polar": false, "nearest_neighbours_Å": {"Zn–Ga": 2.61, "In–Ga": 2.93}, "neighbours": {"Zn": "5 Ga at 2.61 to 2.80 Å, 3 Zn (2 at 2.71 and 1 at 2.75 Å) and 1 In at 3.38 Å", "In": "8 Ga (2 at 2.93 and 6 at 3.26 Å) and 6 Zn at 3.38 Å", "Ga1": "3 Zn at 2.71 Å, 6 Ga (3 at 2.76 and 3 at 2.85 Å) and 1 In at 2.93 Å", "Ga2": "4 Zn at 2.61 to 2.80 Å, 5 Ga at 2.76 to 2.92 Å and 1 In at 3.26 Å"}, "lowest_mixture_of_other_formulas": [{"formula": "Ga", "share_of_atoms": 0.533}, {"formula": "Zn", "share_of_atoms": 0.367}, {"formula": "ZnIn2", "space_group": "Fm-3m", "share_of_atoms": 0.1, "formation_energy_eV_per_atom": -0.011, "structure_is_from": "Alexandria"}], "energy_above_that_mixture_meV_per_atom": 86}, "notes_on_the_results": {"notes": ["No lower state came from starting with parallel spins."]}, "run_times": {"relaxation_and_ground_state": ["The learned potential PET-MAD, first guess at the structure, which DFT may not use (15 atoms): 13 s on 4 vCPUs (Intel Xeon).", "r²SCAN single point, 2 runs (15 atoms): 10 s (50 k-points, spin-polarised) and 17 s (162 k-points, light settings) on 4 vCPUs (AMD EPYC).", "r²SCAN single point, 3 runs (15 atoms): from 8 s to 11 s (both of those: 162 k-points, spin-polarised, light settings) on 16 vCPUs (AMD EPYC), summing to 29 s.", "r²SCAN relaxation, 2 runs (15 atoms, 6 steps): 13 s (162 k-points) and 22 s (400 k-points) on 16 vCPUs (AMD EPYC).", "r²SCAN single point with band energies (15 atoms, 175 k-points, bands at 156 k-points): 15 s on 16 vCPUs (AMD EPYC).", "Together these used 24 vCPU-minutes."]}}